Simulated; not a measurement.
{"defect": "Al in place of In", "passivant": "H", "place": "3.7 Å into the bixbyite In₂O₃ from interface 1, bixbyite In₂O₃(001) under amorphous Al₂O₃", "stack": "amorphous Al₂O₃ on bixbyite In₂O₃(001)", "series": ["H beside an impurity on one In site of bixbyite In₂O₃ (at In38) in a stack of amorphous Al₂O₃ on bixbyite In₂O₃(001), by the impurity", "H beside Al on the In site of bixbyite In₂O₃ in a stack of amorphous Al₂O₃ on bixbyite In₂O₃(001), by its depth at interface 1, bixbyite In₂O₃(001) under amorphous Al₂O₃"], "model": "The clean cell has 230 atoms and is 10.2 × 10.2 Å in the plane. It repeats 15 Å of bixbyite In₂O₃ and 12 Å of amorphous Al₂O₃, with no vacuum. The periodic stack has 15 Å of bixbyite In₂O₃(001), at its own lattice, and 12 Å of amorphous Al₂O₃, with two abrupt interfaces and no hydrogen. The glass was melted and quenched between the crystal's faces, with springs to keep the crystal whole, on the learned potential NEP89, and then annealed on the learned potential PET-MAD, while a restraint kept the layers from polarising along the normal. This one was chosen from 8 that r²SCAN relaxed, by their energies, gaps, built-in fields and odd coordinations. r²SCAN aged it by keeping whichever of 140 local disturbances lowered it, and relaxed its atoms and its period. It is one model of many possible local structures. The disorder of so small a cell leaves a built-in field of about 0.5 V/nm in the film, in HSE06, which shifts its levels with depth.", "method": "Plane-wave PAW DFT in our DFT code, with waves that fade out about a cutoff of 510 eV and end at 561, the one k-point (¼, ¼, ¼) and 0.01 eV of Gaussian smearing. The meta-GGA r²SCAN and the screened hybrid HSE06 each relaxed all the atoms, at a fixed lattice. The learned potential PET-MAD, which knows no charge, relaxed 46 starts of the bare defect and 80 with the passivant, and proposed their forms. Rough neutral single points, and then the relaxed states' orbitals, suggested which charges could be stable with the Fermi level between about -0.2 and 2.9 eV on HSE06's scale below. No charge past ±4 was tried, nor past ±2 in a cell that differs from the clean one only by an O atom or an added H. r²SCAN relaxed the likeliest forms, and any that were built by rule, with the charge 0 or −1 when bare and +1 or 0 with the passivant. In each charge that the bare defect or the passivated one held, it also relaxed any new form among the lowest two that another learned potential found from those forms and 32 or more distortions. For the bare and the passivated defect that search had two rounds, whose starts and forms are counted together, repeats included. The second had more and other distortions, and handed up to twice as many forms to r²SCAN. HSE06 relaxed the lowest of them, and further starts. Each charge's lowest state was then solved again with a free spin and a search for lower electronic states. A charge counts only if it stays at the defect, and its periodic images are removed by this study's own solution of Komsa and Pasquarello's model for layered dielectrics. The single points are only of the charges that HSE06 holds. So small a cell can't show a shallow level. A layer's band edges are calculated apart, in the same functional on a k-mesh, and lined up by the potential at its inner atoms. They are the bulk material's, and lack a thin layer's confinement, though a monolayer's are those of the lone sheet. A crystal's have r²SCAN's shift from spin–orbit coupling, which nothing else has, and a glass's lie in the tails of its bands. No energy has vibrations or temperature.", "known_errors": "Against 10 measured activation energies of H₂'s reaction with dangling bonds and of the H's loss, with zero-point terms, HSE06 was 0.35 eV off on average (16% of their size). That missed our marks, but beat predicting no change between like cases. The others' mean misses were: HISS 0.36 eV (17%), r²SCAN 0.39 eV (18%). At the Si and Ge of a channel, its barriers counted from H₂ in the gas were on average 0.33 eV too low (21%), and its energies to free an H atom 0.48 eV too high (18%). Some of the measured barriers count from H₂ dissolved in the oxide, which could move that first error by 0.1 eV (6%) either way. Those are all in Si, SiGe, SiC or SiO₂, and no other material's, passivant's or step's energy was checked. r²SCAN's anharmonic X–H stretches were on average 2.6% from 12 measured ones, some of them on free surfaces. That failed our check, as it did no better between like cases than predicting no change. Against 10 measured levels of dangling bonds at Si and SiC under SiO₂, HSE06 was 0.58 eV off on average (28% of the gap). That failed our check, as it did no better between like cases than predicting no change. On Si its +1/0 levels were on average 0.31 eV too low (28%), and its 0/−1 levels 0.13 eV too high (12%). On SiC those of a C adatom over a second-layer C, which may not be the measured centre, were 2.01 eV too high (62%). Against 46 measured levels of main-group defects in bulk crystals, placed in the middle of such stacks' channels, HSE06 gave a value for 43, and was 0.13 eV off on average (7% of the gap). That missed our marks, but beat predicting no change between like cases. Against 24 measured levels of transition metals placed likewise, HSE06 was 0.18 eV off on average (13% of the gap). That passed our check. Against 9 measured levels in insulators, which are less surely assigned, HSE06 gave a value for 7, and was 0.54 eV off on average (8% of the insulator's calculated gap), mostly too low. That missed our marks, but beat predicting no change between like cases. Against 36 measured valence offsets at insulators, HSE06 was 0.73 eV off on average (36% of their size), mostly too low. That missed our marks, but beat predicting no change between like cases. HSE06's isotropic hyperfine couplings were a median of 22% from 9 measured ones. That missed our marks, but beat predicting no change between like cases. A 4×4 k-mesh moved r²SCAN's formation energies of seven defects by up to 0.03 eV (about 1%) in a stack on Si that is 12 Å wide, and a Si vacancy's by 0.18 eV (about 5%) in one of 11 Å. The search for forms had one round unless the method says two, and it can miss a lower one, above all in a glass. After one round, a harder search put some charge over 0.1 eV lower in r²SCAN in 18 of 70 random defects, by 0.55 eV on average (19% of those formation energies) and up to 1.3. After two, a third round did so in 8 of 50 others, by 0.47 eV on average (23% of those formation energies) and up to 1.0. A state with fewer than two unpaired electrons had our DFT code's light search for lower electronic states, and its standard one lowered none of 180 such states. In 139 defects, VASP's r²SCAN levels on the same structures differed by 0.02 eV on average (0.8% of the first layer's HSE06 gap). In 73 cases drawn at random, a wider search from another seed found a passivated form over 0.1 eV lower in r²SCAN for 21, by up to 3.44 eV (74% of its binding energy). In 69 cases, VASP's r²SCAN binding energy on the same structures differed by 0.03 eV on average (0.5%).", "notes": ["The lone interstitial: In HSE06's charge +1 it brings the new bond O84–H231.", "Bare: None of the other charges that were tried gave HSE06 a deep level in that range. This cell can't show a shallow level.", "With the passivant: In charge +1 the atoms ended in different forms in HSE06 and r²SCAN, so part of their difference is one of structure.", "With the passivant: Other charges were tried only in r²SCAN, which gave none that HSE06 took up. This cell can't show a shallow level.", "The interstitial H that some binding energies count from isn't at the named place in every charge. In HSE06 its charge +1 lies 3.9 Å into the bixbyite In₂O₃."], "conventions": "Edges, levels and orbitals count from each functional's own valence edge of bixbyite In₂O₃, where that layer comes nearest to the bare defect, though a lone interstitial inside that layer counts from the edge at its own place. A built-in field makes that edge vary with depth, which moves any energy that changes the charge. A binding energy is what it takes to remove the passivant, and a reaction energy is negative where passivation gives energy off. An energy at an edge or at mid-gap has the Fermi level there in bixbyite In₂O₃, and each defect in its lowest held charge. Atoms keep their numbers in the clean stack, added ones follow those, and z runs across the layers. Each near atom is at its periodic image nearest the defect, so a bond may cross the cell's edge. An IAO charge is an atom's charge in our DFT code's intrinsic atomic orbitals.", "band_edges_eV": {"HSE06": {"bixbyite In₂O₃": {"valence": 0.0, "conduction": 2.6}, "amorphous Al₂O₃": {"valence": -0.14, "conduction": 5.3}}, "HISS": {"bixbyite In₂O₃": {"valence": 0.0, "conduction": 3.55}, "amorphous Al₂O₃": {"valence": -0.22, "conduction": 6.29}}, "TASK": {"bixbyite In₂O₃": {"valence": 0.0, "conduction": 2.67}, "amorphous Al₂O₃": {"valence": -0.09, "conduction": 6.03}}, "r²SCAN": {"bixbyite In₂O₃": {"valence": 0.0, "conduction": 1.67}, "amorphous Al₂O₃": {"valence": -0.02, "conduction": 4.35}}, "G₀W₀ from HSE06, in the bulk crystal, on HSE06's scale, with no like correction to the defect's levels": {"known_error": "G₀W₀'s edges aren't shown to be better than the hybrids'. It has no vertex terms or vibrations, its gap of Si is 1.41 eV, or 26% over the 1.12 measured at room temperature, and a start from r²SCAN made seven crystals' gaps 6 to 15% narrower.", "bixbyite In₂O₃": {"valence": -0.86, "conduction": 2.54}}}, "binding_energy_eV": {"against a free H atom": {"at the valence edge": {"HSE06": 5.21, "HISS": 5.81, "r²SCAN": 4.45}, "at mid-gap": {"HSE06": 3.91, "HISS": 4.04, "r²SCAN": 3.62}, "at the conduction edge": {"HSE06": 2.61, "HISS": 2.26, "r²SCAN": 2.78}}, "against interstitial H, as found at one place 7.3 Å into the bixbyite In₂O₃": {"at the valence edge, where HSE06 gives that the charge +1": {"HSE06": 0.14, "r²SCAN": 0.14}, "at mid-gap, where HSE06 gives that the charge +1": {"HSE06": 0.14, "r²SCAN": 0.14}, "at the conduction edge, where HSE06 gives that the charge +1": {"HSE06": 0.14, "r²SCAN": 0.14}}}, "reaction_energy_at_mid-gap_eV": {"exchanging atoms with H₂ molecules": {"HSE06": -1.64, "HISS": -1.78, "r²SCAN": -1.28}}, "effect on the gap of bixbyite In₂O₃": {"bare, it is neutral across the gap; with the passivant, it has the charge +1 across the gap, as a fixed charge or an ionised donor": ["HSE06", "HISS", "r²SCAN"]}, "lowest_held_charges_as_the_Fermi_level_rises_through_that_gap": {"bare": {"HSE06": ["0"], "HISS": ["0"], "TASK": ["0"], "r²SCAN": ["0"]}, "passivated": {"HSE06": ["+1"], "HISS": ["+1"], "r²SCAN": ["+1"]}}, "charge_transition_levels_eV": {"bare": "No deep level was found.", "passivated": "No deep level was found."}, "agreement_of_the_functionals": {"spread_of_the_binding_energy_at_mid-gap": "0.42 eV, or 11% of HSE06's binding energy", "all_give_the_reaction_with_the_elements_one_sign": true, "all_give_one_effect_on_the_gap": true}, "bare_at_mid-gap_in_HSE06": [{"charge": "0", "net_spin_moment_mu_B": 0, "atoms": [{"atom": "Al231", "bonds_angstrom": {"O82": 1.939, "O98": 1.955, "O69": 1.986, "O87": 1.989, "O67": 2.044, "O103": 2.151}, "iao_charge": 1.23}], "new_bonds_angstrom": {"O67–Al231": 2.04, "O69–Al231": 1.99, "O82–Al231": 1.94, "O87–Al231": 1.99, "O98–Al231": 1.96, "O103–Al231": 2.15}, "largest_move_of_a_host_atom_angstrom": {"within 5 Å": 0.23, "beyond": 0.08}, "included_correction_for_periodic_images_eV": 0.0}], "passivated_in_HSE06": [{"charge": "+1", "net_spin_moment_mu_B": 0, "atoms": [{"atom": "Al231", "bonds_angstrom": {"O98": 1.892, "O82": 1.909, "O87": 1.966, "O69": 1.993, "O67": 2.008, "O103": 2.198}, "iao_charge": 1.23}, {"atom": "H232", "bonds_angstrom": {"O69": 0.97}, "iao_charge": 0.37}, {"atom": "In30", "bonds_angstrom": {"O56": 2.084, "O67": 2.094, "O58": 2.156, "O81": 2.175, "O52": 2.193}, "iao_charge": 1.24, "iao_charge_in_the_clean_stack": 1.22}, {"atom": "O69", "bonds_angstrom": {"H232": 0.97, "Al231": 1.993, "In26": 2.283}, "bond_angles_degrees": [80.9, 103.6, 142.4], "iao_charge": -0.75, "iao_charge_in_the_clean_stack": -0.82}, {"atom": "In37", "bonds_angstrom": {"O103": 2.115, "O86": 2.124, "O81": 2.139, "O97": 2.161, "O68": 2.18}, "iao_charge": 1.21, "iao_charge_in_the_clean_stack": 1.22}], "new_bonds_angstrom": {"O67–Al231": 2.01, "O69–Al231": 1.99, "O69–H232": 0.97, "O82–Al231": 1.91, "O87–Al231": 1.97, "O98–Al231": 1.89, "O103–Al231": 2.2}, "broken_bonds_angstrom": {"In30–O69": 2.69, "In37–O69": 2.58}, "largest_move_of_a_host_atom_angstrom": {"within 5 Å": 0.52, "beyond": 0.06}, "included_correction_for_periodic_images_eV": 0.06, "near_atoms_angstrom": {"O69": [0.44, -0.44, -0.79], "H232": [1.15, 0.07, -0.36], "Al231": [-1.15, -0.07, 0.36], "O87": [-0.09, 1.29, 1.31], "O103": [0.09, -1.36, 1.64], "O82": [-2.09, 1.32, -0.55], "O67": [-2.02, -1.28, -0.98], "In42": [1.48, 0.23, 2.37], "In37": [1.49, -2.44, 0.46], "O70": [2.44, 1.33, -1.03], "O98": [-2.47, -0.73, 1.55], "In26": [1.52, 0.29, -2.66], "In39": [1.5, 2.81, 0.31], "O86": [2.89, -0.98, 1.11], "In30": [-0.75, -2.36, -2.23], "O81": [0.07, -3.6, -0.64], "O102": [2.8, 1.83, 1.68], "O58": [0.08, -0.98, -3.66], "In43": [-1.31, -2.28, 2.91], "In31": [-3.52, 0.22, -1.85], "In35": [4.07, 0.58, 0.3], "In33": [-3.49, -2.27, 0.32], "O68": [2.83, -3.28, -1.03], "O97": [2.45, -3.75, 1.88], "O52": [0.52, -3.74, -3.38], "O56": [-2.25, -3.3, -3.33]}}], "hydrogen's_vibrations_in_r²SCAN": {"charge": "+1", "stretches_with_only_that_bond's_atoms_moving_per_cm": [{"bond": "O69–H232", "length_angstrom": 0.974, "with_H": {"harmonic": 3540, "anharmonic_fundamental": 3318}, "with_D": {"harmonic": 2577, "anharmonic_fundamental": 2460}}], "harmonic_modes_of_its_H_with_all_other_atoms_held_per_cm": [716, 1009, 3441], "their_zero_point_energy_eV": {"H": 0.32, "D": 0.227}}, "higher_forms_with_the_passivant": {"charge +1": {"r²SCAN": [{"eV_higher": 0.04, "net_spin_moment_mu_B": 0, "new_bonds_angstrom": {"O67–Al231": 2.0, "O69–Al231": 1.94, "O82–Al231": 2.06, "O82–H232": 0.98, "O87–Al231": 2.05, "O98–Al231": 1.93, "O103–Al231": 1.97}, "broken_bonds_angstrom": {"In31–O82": 2.56}}, {"eV_higher": 0.18, "net_spin_moment_mu_B": 0, "new_bonds_angstrom": {"O67–Al231": 1.98, "O69–Al231": 1.9, "O82–Al231": 1.79, "O87–Al231": 2.0, "O98–Al231": 1.9, "O103–H232": 0.98}}, {"eV_higher": 0.32, "net_spin_moment_mu_B": 0, "new_bonds_angstrom": {"In46–O117": 2.24, "O67–Al231": 1.91, "O69–Al231": 1.94, "O82–Al231": 1.99, "O87–H232": 1.02, "O98–Al231": 1.93, "O103–Al231": 2.03}, "broken_bonds_angstrom": {"O117–Al121": 2.49}}, {"eV_higher": 0.36, "net_spin_moment_mu_B": 0, "new_bonds_angstrom": {"O67–Al231": 2.06, "O69–Al231": 1.92, "O82–Al231": 2.05, "O82–H232": 0.99, "O87–Al231": 1.97, "O98–Al231": 1.98, "O103–Al231": 1.94}, "broken_bonds_angstrom": {"In28–O82": 2.9}}, {"eV_higher": 0.49, "net_spin_moment_mu_B": 0, "new_bonds_angstrom": {"O67–Al231": 1.97, "O69–Al231": 2.01, "O82–Al231": 1.87, "O87–Al231": 1.93, "O98–Al231": 1.97, "O103–H232": 0.98}, "broken_bonds_angstrom": {"In39–O87": 2.57, "In42–O103": 2.83}}, {"eV_higher": 0.58, "net_spin_moment_mu_B": 0, "new_bonds_angstrom": {"O67–Al231": 2.07, "O67–H232": 0.98, "O69–Al231": 2.06, "O82–Al231": 1.91, "O87–Al231": 1.92, "O98–Al231": 2.0, "O103–Al231": 2.01}, "broken_bonds_angstrom": {"In31–O67": 2.99}}]}}, "charges_tried_and_not_held_with_the_passivant": {"r²SCAN": {"0": "an electron lay in the stack's own empty states, wholly or in part"}}, "run_times": ["r²SCAN relaxation in our DFT code, 53 runs (230 to 231 atoms): 50 to 256 s each on 16 vCPUs (AMD EPYC, Intel Xeon).", "search of the defect's forms with the learned potential PET-MAD, 6 runs (230 to 231 atoms): 144 to 291 s each on 16 vCPUs (AMD EPYC, Intel Xeon).", "r²SCAN single point with a search for lower states in our DFT code, 6 runs (230 to 231 atoms): 100 to 210 s each on 16 vCPUs (AMD EPYC, Intel Xeon).", "r²SCAN rough single points on the proposed forms in our DFT code, 15 runs (230 to 231 atoms): 21 to 144 s each on 16 vCPUs (AMD EPYC, Intel Xeon).", "relaxations with a learned potential, and not DFT, 11 runs (230 to 231 atoms): 5 to 14 s each on one shared H100.", "HSE06 relaxation in our DFT code, 5 runs (230 to 231 atoms): 186 to 647 s each on 16 vCPUs (AMD EPYC, Intel Xeon, Intel Xeon 6975P-C).", "HSE06 single point with a search for lower states in our DFT code, 3 runs (230 to 231 atoms): 371 to 1,228 s each on 32 vCPUs (AMD EPYC, Intel Xeon).", "HISS single point with a search for lower states in our DFT code, 3 runs (230 to 231 atoms): 462 to 1,204 s each on 32 vCPUs (AMD EPYC, AMD EPYC 9755, Intel Xeon).", "TASK single point with a search for lower states in our DFT code, 2 runs (230 atoms): 94 to 148 s each on 16 vCPUs (AMD EPYC).", "r²SCAN displacements of hydrogen in our DFT code (231 atoms): 1,004 s on 16 vCPUs (Intel Xeon).", "HSE06 relaxation in our DFT code, 5 runs (231 atoms): 11 to 20 s each on one H200.", "HSE06 single point with a search for lower states in our DFT code, 3 runs (231 atoms): 27 to 30 s each on one H200."]}